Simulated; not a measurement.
{"formula": "Mn2Si(P2O7)2", "space_group": "C2/c", "property": "effective masses", "method": {"name": "r²SCAN+U without spin–orbit coupling or phonons, as the bare bands' conductivity masses, averaged over each edge's carriers at 300 K", "program": "The DFT code and BoltzTraP2 26.3.1"}, "notes": ["A carrier's mass is the harmonic mean over directions.", "The distance to the next band is the least at one k-point, among the states within 0.1 eV of the edge.", "The moments are held in their order, which a real crystal may have lost at 300 K. Another order, even of nearly the same energy, can halve or double a heavy mass.", "Values are capped at 50 mₑ. A heavier mass is only rough, and the interpolation's noise can make it far too light.", "These masses can depend strongly on the U, and with the same U two codes differed by a quarter in one of our tests. Real carriers in such a crystal may hop as small polarons, which are left out.", "Coordinates of k are in the reciprocal axes of the conventional cell.", "The remaining notes are on the crystal's structure and ground state.", "In our tests on oxides of divalent Mn or Ni, the gap in r²SCAN with a U was mostly too narrow, by up to 1.8 eV.", "r²SCAN+U can choose the wrong magnetic order, or give one to a crystal that really has none."], "caution": "Some of these results are doubtful; see the notes after them.", "values": {"electron_mass_mₑ": 0.52, "electron_masses_by_direction_mₑ": {"at 10° from c": 0.5, "at 10° from the normal to the bc plane": 0.51, "along b": 0.53}, "electron_density_of_states_mass_mₑ": 0.51, "effective_density_of_conduction_states_at_300_K_per_cm3": 9.1e+18, "conduction_bottom_at": "Γ", "distance_to_the_next_conduction_band_of_its_spin_eV": 0.6, "hole_mass_mₑ": 17, "hole_masses_by_direction_mₑ": {"along b": 7.8, "along a": 19, "normal to the ab plane": "over 50"}, "hole_density_of_states_mass_mₑ": 11, "effective_density_of_valence_states_at_300_K_per_cm3": 9e+20, "valence_top_at": "zone-boundary point k = (0.5, 0.5, 0)", "distance_to_the_next_valence_band_of_its_spin_eV": 0.08}, "structure": {"cell": {"a": 17.14, "b": 5.072, "c": 12.411, "beta": 103.35}, "sites": [["Mn", "8f", 0.2461, 0.1544, 0.1313], ["Si", "4e", 0, 0.8511, 0.25], ["P", "8f", 0.1218, 0.3583, 0.6324], ["P", "8f", 0.1338, 0.169, 0.4147], ["O", "8f", 0.0433, 0.3363, 0.6765], ["O", "8f", 0.0636, 0.037, 0.3296], ["O", "8f", 0.0914, 0.2156, 0.5153], ["O", "8f", 0.1393, 0.3591, 0.1177], ["O", "8f", 0.153, 0.426, 0.3697], ["O", "8f", 0.1891, 0.1942, 0.7014], ["O", "8f", 0.2015, 0.0238, 0.9529]], "relaxed_in": "r²SCAN+U (U = 1.7 eV on Mn)", "starting_structure": "a measured one from the Crystallography Open Database"}, "ground_state": {"method": "r²SCAN+U", "program": "dft", "energy_above_hull_meV_per_atom": 0, "magnetic_order": "antiferromagnetic"}, "notes_on_the_results": {"notes": ["Holes, whose edge lies at the zone-boundary point k = (0.5, 0.5, 0): 7.80 mₑ along b, 19.2 along a and 1400 normal to the ab plane, with a harmonic mean of 16.6. Their density-of-states mass, with all bands and valleys, is 10.9 mₑ. At the edge's own wavevector, the next band of its spin lies 0.09 eV lower. Among the states within 0.1 eV of the edge, that vertical distance falls to about 0.08 eV."], "on_the_method": {"known_error": "We have no test on magnets or on bands as narrow as its holes', whose masses depend strongly on the functional and the U, and whose real carriers often hop as small polarons."}}, "run_times": {"this_property": ["r²SCAN+U single point with band energies, 5 runs (42 atoms, 96 k-points, spin-polarised): from 89 s (bands at 61 k-points) to 3.0 min (bands at 320 k-points) on 16 vCPUs (AMD EPYC), summing to 13 min.", "BoltzTraP2, band interpolation and Boltzmann transport (42 atoms, 6 bands, 584 irreducible k-points): 6 s on 4 vCPUs (AMD EPYC).", "Together these used 3.5 vCPU-hours."]}}